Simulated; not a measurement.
{"formula": "YAuZn", "space_group": "P6_3/mmc", "property": "Mössbauer parameters", "of": {"nucleus": "197Au"}, "method": {"name": "r²SCAN", "program": "dft", "known_error": "Those of linear gold(I) were 11 to 38% too small, and those of square-planar gold(III) up to 1.9 mm/s off, most of all where the measured one is near zero."}, "notes": ["Spin–orbit coupling is left out, which can move the gradients at and beside Au. In our tests it moved some heavy elements' by next to nothing, and Bi's in Bi₂Se₃ by over half.", "The line was fitted to shifts from −1.47 to +2.45 mm/s, so one outside that range may be further off."], "caution": "The crystal's structure or ground state is in some doubt; see the notes after the results.", "structure": {"cell": {"a": 4.518, "c": 6.974}, "sites": [["Y", "2a", 0, 0, 0], ["Au", "2c", "1/3", "2/3", 0.25], ["Zn", "2d", "1/3", "2/3", 0.75]], "relaxed_in": "r²SCAN", "starting_structure": "a calculated one from the Alexandria database"}, "values": {"sites": {"Au": {"isomer_shift_mm_per_s": null, "quadrupole_splitting_mm_per_s": 4.59, "Vzz_1e21_V_per_m2": 43.3, "asymmetry": 0, "Vzz_axis": "along c"}}}, "ground_state": {"method": "r²SCAN", "program": "dft", "energy_above_hull_meV_per_atom": 10, "magnetic_order": "none"}, "notes_on_the_results": {"notes": ["The parameters are for atoms at rest. Velocities are for the γ ray of 77.3 keV. The splitting has the sign of eQVzz, for the ground level's tabulated quadrupole moment Q of +547 mb (Stone, IAEA, INDC(NDS)-0833, 2021).", "At Au the isomer shift comes out as +5.25 mm/s.", "By Löwdin's projections in the DFT code, Au's d orbitals hold 9.64 electrons, and dxy + dx²−y² − (dxz + dyz)/2 − dz² is −0.03, with z along the axis of Vzz. These counts move charge from anions to cations, so they compare only between sites with like neighbours, and to about 0.03 electron. A positive imbalance makes Vzz more positive, but uneven p orbitals, which aren't counted, often outweigh it.", "The isomer shift is against a source in Pt, from the density at the nucleus by a straight line that is fitted to the measured shifts of 12 sites. It misses those by nearly a fifth of their range, so the shift isn't given as a value.", "The remaining notes are on the crystal's structure and ground state.", "The crystal lies 10 meV per atom above another structure of this formula, one built by analogy with a form of CeAuZn, in space group Pnma."]}, "run_times": {"this_property": ["r²SCAN single point with electric field gradients (6 atoms, 3,888 k-points): 59 s on 4 vCPUs (Intel Xeon).", "r²SCAN single point with electric field gradients on a coarser k-mesh as a check (6 atoms, 1,764 k-points): 22 s on 4 vCPUs (Intel Xeon).", "r²SCAN single point (6 atoms, 847 k-points): 12 s on 4 vCPUs (Intel Xeon).", "Together these used 6.2 vCPU-minutes."]}}